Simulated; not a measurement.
{"material": "amorphous Sb₃₀Ge₂₆Se₄₄", "nominal_atomic_percent": {"Ge": 26.0, "Sb": 30.0, "Se": 44.0}, "how_its_cells_were_made": "A learned potential (a NEP) cooled 6 melts of about 100 atoms (starting temperature 1200 K) at 0.7 K/ps, under 0.3 GPa, and another, PET-MAD, annealed them. VASP, in r²SCAN+rVV10 without spin, then relaxed each glass's atoms and volume at 0 K. The melts were cooled under a load, which was chosen to bring six trial glasses near their measured densities. So fast a quench leaves more disorder than a real glass has, and the composition may really crystallise or unmix.", "cell": "Number 6 of 6. One cell's values scatter about the glass's.", "atoms_in_the_cell": {"Ge": 26, "Sb": 30, "Se": 44}, "structure": {"method": "A learned potential's quench, last relaxed in r²SCAN+rVV10 by our DFT code.", "cubic_cell_side_angstrom": 14.255, "positions_angstrom": {"Ge": [[9.31, 6.1, 2.92], [6.48, 0.12, 9.43], [13.28, 4.88, 4.3], [5.31, 7.39, 12.32], [14.19, 3.97, 7.84], [7.18, 7.65, 6.21], [1.45, 7.97, 13.59], [3.59, 4.25, 13.77], [0.97, 13.85, 11.87], [12.17, 10.98, 12.48], [8.61, 5.63, 6.65], [4.74, 0.17, 12.66], [11.82, 9.89, 1.75], [1.43, 5.22, 4.91], [0.2, 6.81, 10.66], [13.21, 4.15, 14.24], [6.94, 10.12, 12.76], [8.92, 0.58, 9.81], [10.89, 1.7, 12.41], [0.49, 0.92, 3.3], [8.8, 13.21, 11.73], [11.83, 6.47, 2.97], [11.19, 2.81, 0.39], [14.14, 2.79, 10.13], [6.99, 13.68, 13.41], [5.04, 6.62, 5.31]], "Sb": [[11.08, 6.37, 7.57], [6.8, 3.08, 1.49], [3.26, 9.72, 0.43], [5.82, 5.35, 10.68], [13.38, 13.77, 1.35], [10.06, 4.46, 9.77], [9.83, 11.37, 4.77], [6.55, 8.91, 2.39], [1.21, 11.3, 3.8], [5.05, 3.76, 7.7], [1.08, 12.99, 7.58], [12.4, 8.39, 11.34], [0.14, 3.42, 2.36], [2.38, 7.38, 6.07], [13.85, 1.1, 5.85], [11.8, 12.89, 8.05], [0.27, 10.22, 6.98], [12.11, 3.39, 6.15], [4.17, 13.65, 2.09], [2.09, 10.79, 9.19], [9.2, 4.52, 0.68], [0.66, 4.5, 12.08], [8.54, 0.27, 6.34], [10.25, 8.4, 9.4], [0.12, 6.63, 8.0], [6.17, 11.17, 7.37], [3.14, 12.56, 5.55], [2.78, 8.9, 3.23], [10.66, 6.82, 13.12], [8.73, 8.61, 4.24]], "Se": [[12.85, 6.46, 0.68], [1.56, 1.08, 10.11], [6.52, 11.63, 0.31], [10.73, 13.62, 13.1], [4.95, 10.21, 3.98], [5.01, 1.53, 10.72], [2.87, 0.83, 3.91], [11.79, 13.71, 5.59], [12.05, 1.63, 10.16], [13.96, 12.02, 11.0], [5.18, 4.23, 5.19], [3.38, 4.42, 11.34], [5.53, 12.18, 9.67], [1.86, 3.36, 6.47], [9.14, 12.45, 7.86], [11.62, 1.31, 2.22], [7.7, 0.65, 1.08], [5.49, 6.6, 2.9], [4.64, 6.22, 8.49], [7.06, 8.89, 8.25], [10.96, 11.98, 2.47], [6.02, 4.0, 13.48], [9.05, 4.4, 4.65], [13.58, 10.42, 0.23], [8.76, 6.54, 10.76], [1.99, 8.28, 11.18], [11.76, 4.7, 11.8], [7.74, 3.79, 7.97], [3.69, 10.18, 7.07], [0.03, 1.0, 13.57], [12.02, 10.3, 7.67], [6.01, 0.48, 7.08], [9.99, 8.87, 0.79], [3.07, 12.71, 12.28], [8.77, 10.81, 11.45], [3.82, 1.3, 0.34], [12.75, 8.64, 3.59], [4.98, 9.59, 11.48], [3.79, 6.94, 14.16], [7.33, 7.9, 13.54], [7.88, 13.0, 4.32], [8.67, 2.28, 11.69], [2.07, 12.22, 1.41], [2.35, 4.7, 2.75]]}}, "density": {"method": "The volume that VASP's r²SCAN+rVV10 gave after the learned potential's quench.", "known_error": "It was about 4% under the measured density in 32 chalcogenide glasses and films.", "g_per_cm3": 5.17}, "thermal_conductivity": {"method": "Calculated by the harmonic theory of Allen and Feldman, in r²SCAN+rVV10 without spin, by our plane-wave PAW DFT code. That relaxed the cell's atoms again at its volume, to 0.003 eV/Å, and found its force constants by perturbation theory, at 300 eV and Γ. They were interpolated to 4×4×4 wavevectors. The long-ranged forces of the Born charges are left out in this cell, where the filled and empty levels at that k-point, which may be a defect's, lie within 0.5 eV, and the levels there are smeared by 0.05 eV. A mode's diffusivity sums its couplings to the others by the heat flux, and we gave that sum's delta function a Gaussian's standard deviation of 0.36 meV, which is four spacings of the lower half of the modes. The modes have Bose–Einstein statistics, and the structure is frozen at every temperature. Anharmonicity, the long free paths of sound waves, any electrons' heat and a film's interfaces are left out.", "known_error": "It usually reads low, and it failed its check on changes. For about 35 chalcogenide glasses and films at room temperature, it gave a median of about 0.75 of the measured value, and 0.6 to 1.15 for eight in ten. Most bulk selenides read about 0.7, as did Ge₂Sb₂Te₅, the best-measured film, while one laboratory's films and two Te-rich glasses mostly read high. It followed the changes among bulk Ge–Ga–Se glasses, but among like tellurides it did worse than assuming none. Other temperatures are unchecked, and many such glasses soften or crystallise below 600 K.", "at_300_k_w_per_m_k": 0.176, "along_x_y_and_z_at_300_k_w_per_m_k": [0.174, 0.175, 0.177], "by_temperature_w_per_m_k": {"100 K": 0.16, "150 K": 0.169, "200 K": 0.173, "250 K": 0.175, "300 K": 0.176, "400 K": 0.177, "500 K": 0.177, "600 K": 0.177}}, "run_times": ["r²SCAN+rVV10 relaxation, perturbation theory and Allen–Feldman sums in our DFT code (100 atoms): 966 s on 16 vCPUs (AMD EPYC)."]}